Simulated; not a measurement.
{"material": "Y₂C on ZnTe(110)", "family": "metallic compounds on III–V and II–VI semiconductors", "design": {"semiconductor": "ZnTe", "face": "(110)", "contact": "Y2C"}, "name": "Y₂C on ZnTe(110)", "semiconductor": "ZnTe", "semiconductor_face": "(110)", "contact": "Y2C", "contact_structure": "relaxed from COD 1531888", "contact_space_group": "R-3m", "spin": "none, so any magnetic order is left out", "terminating_element": null, "segregated_element": null, "method": "Periodic cells of alternating semiconductor and contact, each with two interfaces and its own orientation of the contact, which takes the strain. The learned potential PET-MAD chose each cell's endings and arrangement. Our DFT code then relaxed all but the semiconductor's middle in r²SCAN (PAW, 480 eV). A barrier joins r²SCAN's Fermi level to the bulk's HSE06 band edges through the electrostatic potential in that middle, with spin–orbit coupling in the valence edge. It and the interface energy are means of the cell's two interfaces. The interface energy is against the bulk semiconductor and the strained contact, whose strain energy is the learned potential's, at the chemical potentials given, which are in the middle of any range that is left free, and against the pure element for any added atoms. That with no reservoir has each cell at the potentials that favour it least, of those that the two crystals allow. A relaxation has settled once its forces are under 0.12 eV/Å and the next step promises under 0.03 eV, or once they are under 0.35 eV/Å and two steps have gained under 0.03 eV.", "check_against_measurements": {"summary": "This method failed its comparison with measurements on such contacts. Against 47 published barriers of cleanly laid contacts on III–V crystals, nearly all pure metals and two on an antimony-covered face, it was 0.30 eV off (root mean square), and 0.19 eV too low on average. The difference between two contacts on one crystal was 0.22 eV off, which is worse than the 0.17 eV of predicting none, though the difference between two semiconductors under one metal did beat that. These compounds, the ordered alloys and interface energies are unchecked. So these values are this method's, and aren't known to be a real contact's.", "properties": {}}, "notes": ["every interface is clean and at 0 K; the search lets the outer 3 to 4 Å of each crystal mix, which for a reactive metal can take up most or all of the contact, as that may be only 11 Å thick", "the search is short and can miss the lowest arrangement, and the barriers have no image lowering or band bending", "the k-mesh is shifted to leave out the zone's centre, so states at a band's very edge aren't sampled; a negative barrier means that the Fermi level lies in the band, and its size is rough", "VASP supplied the band edges' small steps from the k-mesh to the true extrema, and the spin–orbit shift", "the comparison with measurements above has no II–VI crystal; in a separate one, electron barriers on ZnS, ZnTe and CdTe were nearly 0.4 eV too low"], "caution": "Some of these results are doubtful; see the notes after them.", "electron_barrier_eV": 0.59, "hole_barrier_eV": 1.36, "hse06_band_gap_eV": 1.96, "interface_energy_J_per_m2": -0.44, "interface_energy_with_no_reservoir_J_per_m2": -0.21, "values_are": "means over the cells", "cells_without_a_result": 0, "barrier_standard_error_eV": 0.14, "barrier_standard_error_is": "from the 0.14 eV by which such a contact's cells usually scatter", "chemical_potentials_against_the_elements_eV": {"Zn": -0.57, "Te": -0.57, "Y": -0.35, "C": -0.71}, "cells": [{"contact_face": "(0001)", "contact_strains_percent": [-2.4, -4.4], "area_angstrom2": 105.8, "formula": "C30Te56Y62Zn52", "electron_barrier_eV": 0.59, "hole_barrier_eV": 1.36, "interface_energy_J_per_m2": -0.44, "rough_electron_barriers_at_the_semiconductors_upper_and_lower_faces_from_the_field_in_its_middle_eV": [0.47, 0.72], "k_mesh": [4, 2, 1], "largest_force_eV_per_angstrom": 0.091, "relaxation_settled": true, "thickest_mixed_layer_angstrom": 0.8, "contact_atoms": 92, "contact_atoms_over_3.6_angstrom_from_the_semiconductors": 70, "structure_from_the_learned_potential": {"lattice_angstrom": [[0.0, 6.115, 0.0], [-17.295, 0.0, 0.0], [2.614, 0.001, 48.732]], "species": ["Y", "Y", "Y", "Y", "Y", "Y", "Y", "Y", "Y", "Y", "C", "C", "C", "C", "C", "C", "C", "C", "C", "C", "Y", "Y", "Y", "Y", "Y", "Y", "Y", "Y", "Y", "Y", "Te", "Zn", "Te", "Te", "Te", "Y", "Te", "Zn", "Zn", "Te", "Zn", "Te", "Te", "Zn", "Zn", "Te", "Te", "Te", "Zn", "Zn", "Te", "Zn", "Te", "Zn", "Zn", "Te", "Zn", "Te", "Te", "Zn", "Te", "Te", "Te", "Te", "Zn", "Zn", "Zn", "Zn", "Te", "Te", "Te", "Te", "Zn", "Zn", "Zn", "Zn", "Te", "Te", "Te", "Te", "Zn", "Zn", "Zn", "Zn", "Te", "Te", "Te", "Te", "Zn", "Zn", "Zn", "Zn", "Te", "Te", "Te", "Te", "Zn", "Zn", "Zn", "Zn", "Te", "Te", "Te", "Te", "Zn", "Zn", "Zn", "Zn", "Zn", "Te", "Te", "Zn", "Te", "Zn", "Te", "Zn", "Zn", "Zn", "Zn", "Zn", "Te", "Te", "Te", "Te", "Zn", "Te", "Te", "Te", "Te", "Zn", "Zn", "Zn", "Y", "Te", "Zn", "Te", "Zn", "Te", "Te", "Zn", "Y", "Y", "Y", "Y", "Y", "Y", "Y", "Y", "Y", "Y", "C", "C", "C", "C", "C", "C", "C", "C", "C", "C", "Y", "Y", "Y", "Y", "Y", "Y", "Y", "Y", "Y", "Y", "Y", "Y", "Y", "Y", "Y", "Y", "Y", "Y", "Y", "Y", "C", "C", "C", "C", "C", "C", "C", "C", "C", "C", "Y", "Y", "Y", "Y", "Y", "Y", "Y", "Y", "Y", "Y"], "cartesian_positions_angstrom": [[-13.912, 2.545, -19.436], [-12.153, 5.571, -19.428], [-10.404, 2.483, -19.412], [-6.969, 2.46, -19.421], [-5.229, 5.565, -19.416], [-15.64, 5.632, -19.365], [-8.696, 5.545, -19.389], [-3.47, 2.55, -19.352], [-1.762, 5.666, -19.309], [-0.078, 2.613, -19.296], [-12.158, 1.486, -18.109], [-13.894, 4.586, -18.044], [-6.97, 4.516, -18.052], [-5.224, 1.453, -18.04], [-10.426, 4.54, -18.012], [-15.639, 1.558, -17.983], [-3.484, 4.608, -18.011], [-8.705, 1.425, -17.985], [-0.058, 4.64, -17.94], [-1.788, 1.592, -17.814], [-12.168, 3.513, -16.754], [-13.87, 0.537, -16.711], [-5.266, 3.501, -16.738], [-8.669, 3.46, -16.68], [-15.558, 3.592, -16.608], [-3.562, 0.48, -16.618], [-10.47, 0.42, -16.613], [-6.961, 0.427, -16.609], [-0.016, 0.536, -16.578], [-1.814, 3.658, -16.516], [-8.686, 5.24, -14.304], [-6.751, 2.615, -14.299], [-17.157, 4.639, -14.223], [-4.342, 4.789, -14.239], [-12.763, 5.265, -14.213], [-13.07, 2.32, -13.534], [-2.148, 1.641, -12.234], [-0.211, 6.044, -11.944], [-4.23, 0.09, -11.925], [-6.452, 1.607, -11.858], [-8.583, 0.095, -11.838], [-15.234, 1.452, -11.779], [-10.785, 1.627, -11.766], [-12.955, 0.116, -11.418], [-2.186, 2.944, -9.919], [-4.278, 4.611, -9.806], [-0.066, 4.563, -9.77], [-8.619, 4.625, -9.741], [-6.433, 3.118, -9.696], [-15.237, 3.04, -9.653], [-12.993, 4.475, -9.584], [-10.741, 3.096, -9.584], [-2.17, 1.557, -7.631], [-4.287, 6.092, -7.586], [-0.067, 6.083, -7.577], [-6.454, 1.54, -7.579], [-8.597, 6.124, -7.543], [-15.177, 1.496, -7.539], [-10.792, 1.497, -7.525], [-12.991, 0.033, -7.503], [-12.971, 4.586, -5.405], [-8.647, 4.586, -5.405], [-4.324, 4.586, -5.405], [0.0, 4.586, -5.405], [-10.809, 3.057, -5.405], [-6.486, 3.057, -5.405], [-2.162, 3.057, -5.405], [-15.133, 3.057, -5.405], [-10.809, 1.529, -3.243], [-6.486, 1.529, -3.243], [-2.162, 1.529, -3.243], [-15.133, 1.529, -3.243], [-8.647, 0.0, -3.243], [-4.324, 0.0, -3.243], [0.0, 0.0, -3.243], [-12.971, 0.0, -3.243], [-8.647, 4.586, -1.081], [-4.324, 4.586, -1.081], [0.0, 4.586, -1.081], [-12.971, 4.586, -1.081], [-6.486, 3.057, -1.081], [-2.162, 3.057, -1.081], [-15.133, 3.057, -1.081], [-10.809, 3.057, -1.081], [-6.486, 1.529, 1.081], [-2.162, 1.529, 1.081], [-15.133, 1.529, 1.081], [-10.809, 1.529, 1.081], [-4.324, 0.0, 1.081], [0.0, 0.0, 1.081], [-12.971, 0.0, 1.081], [-8.647, 0.0, 1.081], [-4.324, 4.586, 3.243], [0.0, 4.586, 3.243], [-12.971, 4.586, 3.243], [-8.647, 4.586, 3.243], [-2.162, 3.057, 3.243], [-15.133, 3.057, 3.243], [-10.809, 3.057, 3.243], [-6.486, 3.057, 3.243], [-2.162, 1.529, 5.405], [-15.133, 1.529, 5.405], [-10.809, 1.529, 5.405], [-6.486, 1.529, 5.405], [0.0, 0.0, 5.405], [-12.971, 0.0, 5.405], [-8.647, 0.0, 5.405], [-4.324, 0.0, 5.405], [-10.798, 3.055, 7.542], [-17.292, 4.567, 7.551], [-4.329, 4.569, 7.554], [-15.141, 3.045, 7.553], [-8.64, 4.568, 7.565], [-2.166, 3.043, 7.557], [-12.972, 4.566, 7.571], [-6.476, 3.032, 7.57], [-13.016, 0.02, 9.662], [-0.012, 6.115, 9.659], [-4.321, 0.01, 9.66], [-8.594, 6.089, 9.691], [-10.806, 1.473, 9.725], [-2.16, 1.499, 9.726], [-15.147, 1.526, 9.757], [-6.482, 1.528, 9.781], [-10.74, 3.148, 11.682], [-4.278, 4.543, 11.777], [-0.024, 4.546, 11.789], [-13.034, 4.627, 11.874], [-8.558, 4.641, 11.906], [-2.154, 2.969, 11.904], [-15.236, 2.976, 11.948], [-6.385, 2.997, 11.981], [-10.76, 5.473, 13.761], [-2.13, 1.682, 14.257], [-4.062, 5.166, 14.312], [-15.3, 1.828, 14.34], [-0.158, 5.203, 14.335], [-6.279, 1.885, 14.383], [-10.776, 2.386, 14.428], [-13.897, 5.301, 14.502], [-2.158, 3.936, 16.603], [-3.967, 0.875, 16.635], [-0.369, 0.87, 16.679], [-5.676, 3.898, 16.718], [-15.943, 3.902, 16.751], [-7.481, 0.789, 16.858], [-12.522, 3.886, 16.899], [-9.158, 3.858, 16.902], [-14.194, 0.789, 16.939], [-10.844, 0.742, 17.036], [-3.92, 2.907, 18.008], [-2.179, 5.97, 18.018], [-0.439, 2.907, 18.039], [-5.68, 5.936, 18.099], [-15.997, 5.939, 18.175], [-7.387, 2.84, 18.174], [-14.268, 2.864, 18.229], [-10.818, 2.837, 18.305], [-9.109, 5.867, 18.345], [-12.549, 5.878, 18.399], [-2.185, 1.878, 19.37], [-3.881, 4.932, 19.392], [-0.485, 4.926, 19.429], [-5.6, 1.845, 19.467], [-16.06, 1.859, 19.518], [-7.315, 4.862, 19.576], [-14.334, 4.873, 19.628], [-9.066, 1.812, 19.655], [-12.574, 1.831, 19.68], [-10.82, 4.838, 19.721], [-13.681, 3.218, 23.125], [-11.963, 0.157, 23.131], [-17.124, 3.211, 23.052], [-15.402, 0.162, 23.097], [-3.31, 3.193, 22.997], [-1.567, 0.143, 23.013], [-6.789, 3.189, 23.058], [-5.053, 0.13, 23.018], [-10.238, 3.201, 23.12], [-8.513, 0.137, 23.092], [-15.429, 2.192, 24.483], [-13.702, 5.25, 24.508], [-1.584, 2.177, 24.393], [-17.155, 5.243, 24.437], [-5.038, 2.169, 24.398], [-3.312, 5.227, 24.38], [-8.499, 2.174, 24.474], [-6.768, 5.228, 24.442], [-11.968, 2.186, 24.515], [-10.234, 5.238, 24.494], [-11.964, 4.22, 25.88], [-10.221, 1.152, 25.869], [-15.442, 4.22, 25.863], [-13.704, 1.168, 25.884], [-1.598, 4.201, 25.784], [-17.173, 1.155, 25.822], [-5.027, 4.195, 25.79], [-3.312, 1.14, 25.77], [-8.486, 4.202, 25.848], [-6.75, 1.14, 25.82]]}, "structure_relaxed_in_r2scan": {"lattice_angstrom": [[0.0, 6.115, 0.0], [-17.295, 0.0, 0.0], [1.866, -0.577, 48.634]], "species": ["Y", "Y", "Y", "Y", "Y", "Y", "Y", "Y", "Y", "Y", "C", "C", "C", "C", "C", "C", "C", "C", "C", "C", "Y", "Y", "Y", "Y", "Y", "Y", "Y", "Y", "Y", "Y", "Te", "Zn", "Te", "Te", "Te", "Y", "Te", "Zn", "Zn", "Te", "Zn", "Te", "Te", "Zn", "Zn", "Te", "Te", "Te", "Zn", "Zn", "Te", "Zn", "Te", "Zn", "Zn", "Te", "Zn", "Te", "Te", "Zn", "Te", "Te", "Te", "Te", "Zn", "Zn", "Zn", "Zn", "Te", "Te", "Te", "Te", "Zn", "Zn", "Zn", "Zn", "Te", "Te", "Te", "Te", "Zn", "Zn", "Zn", "Zn", "Te", "Te", "Te", "Te", "Zn", "Zn", "Zn", "Zn", "Te", "Te", "Te", "Te", "Zn", "Zn", "Zn", "Zn", "Te", "Te", "Te", "Te", "Zn", "Zn", "Zn", "Zn", "Zn", "Te", "Te", "Zn", "Te", "Zn", "Te", "Zn", "Zn", "Zn", "Zn", "Zn", "Te", "Te", "Te", "Te", "Zn", "Te", "Te", "Te", "Te", "Zn", "Zn", "Zn", "Y", "Te", "Zn", "Te", "Zn", "Te", "Te", "Zn", "Y", "Y", "Y", "Y", "Y", "Y", "Y", "Y", "Y", "Y", "C", "C", "C", "C", "C", "C", "C", "C", "C", "C", "Y", "Y", "Y", "Y", "Y", "Y", "Y", "Y", "Y", "Y", "Y", "Y", "Y", "Y", "Y", "Y", "Y", "Y", "Y", "Y", "C", "C", "C", "C", "C", "C", "C", "C", "C", "C", "Y", "Y", "Y", "Y", "Y", "Y", "Y", "Y", "Y", "Y"], "cartesian_positions_angstrom": [[-13.939, 2.544, -19.462], [-12.162, 5.572, -19.431], [-10.42, 2.499, -19.418], [-6.978, 2.475, -19.441], [-5.243, 5.568, -19.424], [-15.659, 5.627, -19.367], [-8.715, 5.562, -19.38], [-3.488, 2.554, -19.372], [-1.773, 5.672, -19.312], [-0.098, 2.611, -19.298], [-12.171, 1.471, -18.125], [-13.907, 4.548, -18.07], [-6.988, 4.513, -18.052], [-5.23, 1.44, -18.041], [-10.439, 4.531, -18.017], [-15.664, 1.538, -17.988], [-3.494, 4.594, -18.024], [-8.716, 1.42, -17.972], [-0.07, 4.622, -17.939], [-1.797, 1.587, -17.805], [-12.196, 3.518, -16.775], [-13.849, 0.557, -16.741], [-5.285, 3.502, -16.782], [-8.684, 3.471, -16.718], [-15.558, 3.593, -16.641], [-3.577, 0.466, -16.648], [-10.469, 0.423, -16.625], [-6.976, 0.442, -16.619], [-0.021, 0.534, -16.591], [-1.824, 3.659, -16.564], [-8.679, 5.133, -14.258], [-6.776, 2.674, -14.321], [-17.191, 4.605, -14.222], [-4.378, 4.775, -14.241], [-12.802, 5.279, -14.222], [-13.111, 2.349, -13.561], [-2.152, 1.607, -12.171], [-0.219, 5.989, -11.968], [-4.258, 0.081, -11.94], [-6.465, 1.613, -11.872], [-8.576, 0.073, -11.855], [-15.245, 1.414, -11.76], [-10.784, 1.612, -11.796], [-12.945, 0.083, -11.48], [-2.191, 2.932, -9.898], [-4.286, 4.601, -9.795], [-0.068, 4.546, -9.753], [-8.625, 4.618, -9.728], [-6.443, 3.104, -9.714], [-15.234, 3.027, -9.678], [-12.994, 4.48, -9.599], [-10.75, 3.082, -9.628], [-2.176, 1.545, -7.604], [-4.297, 6.089, -7.603], [-0.062, 6.086, -7.593], [-6.456, 1.54, -7.568], [-8.604, 6.128, -7.559], [-15.174, 1.5, -7.531], [-10.796, 1.506, -7.528], [-12.991, 0.032, -7.526], [-12.971, 4.586, -5.405], [-8.647, 4.586, -5.405], [-4.324, 4.586, -5.405], [0.0, 4.586, -5.405], [-10.809, 3.057, -5.405], [-6.486, 3.057, -5.405], [-2.162, 3.057, -5.405], [-15.133, 3.057, -5.405], [-10.809, 1.529, -3.243], [-6.486, 1.529, -3.243], [-2.162, 1.529, -3.243], [-15.133, 1.529, -3.243], [-8.647, 0.0, -3.243], [-4.324, 0.0, -3.243], [0.0, 0.0, -3.243], [-12.971, 0.0, -3.243], [-8.647, 4.586, -1.081], [-4.324, 4.586, -1.081], [0.0, 4.586, -1.081], [-12.971, 4.586, -1.081], [-6.486, 3.057, -1.081], [-2.162, 3.057, -1.081], [-15.133, 3.057, -1.081], [-10.809, 3.057, -1.081], [-6.486, 1.529, 1.081], [-2.162, 1.529, 1.081], [-15.133, 1.529, 1.081], [-10.809, 1.529, 1.081], [-4.324, 0.0, 1.081], [0.0, 0.0, 1.081], [-12.971, 0.0, 1.081], [-8.647, 0.0, 1.081], [-4.324, 4.586, 3.243], [0.0, 4.586, 3.243], [-12.971, 4.586, 3.243], [-8.647, 4.586, 3.243], [-2.162, 3.057, 3.243], [-15.133, 3.057, 3.243], [-10.809, 3.057, 3.243], [-6.486, 3.057, 3.243], [-2.162, 1.529, 5.405], [-15.133, 1.529, 5.405], [-10.809, 1.529, 5.405], [-6.486, 1.529, 5.405], [0.0, 0.0, 5.405], [-12.971, 0.0, 5.405], [-8.647, 0.0, 5.405], [-4.324, 0.0, 5.405], [-10.802, 3.066, 7.561], [-17.298, 4.58, 7.545], [-4.333, 4.584, 7.55], [-15.144, 3.056, 7.569], [-8.644, 4.589, 7.576], [-2.17, 3.057, 7.57], [-12.972, 4.581, 7.568], [-6.483, 3.045, 7.585], [-13.018, 0.028, 9.689], [-0.02, 6.126, 9.676], [-4.322, 0.023, 9.682], [-8.596, 6.102, 9.741], [-10.806, 1.498, 9.741], [-2.165, 1.525, 9.722], [-15.153, 1.538, 9.748], [-6.483, 1.552, 9.783], [-10.776, 3.194, 11.701], [-4.286, 4.583, 11.796], [-0.031, 4.583, 11.799], [-13.048, 4.643, 11.875], [-8.584, 4.66, 11.945], [-2.159, 3.006, 11.925], [-15.243, 3.014, 11.941], [-6.384, 3.021, 12.011], [-10.831, 5.613, 13.805], [-2.098, 1.656, 14.221], [-3.983, 5.313, 14.312], [-15.204, 1.984, 14.368], [0.09, 5.183, 14.382], [-6.237, 1.87, 14.362], [-10.786, 2.481, 14.469], [-14.071, 5.208, 14.581], [-2.102, 3.959, 16.616], [-3.889, 0.904, 16.682], [-0.3, 0.886, 16.698], [-5.602, 3.934, 16.73], [-15.88, 3.927, 16.797], [-7.414, 0.846, 16.891], [-12.444, 3.951, 16.946], [-9.117, 3.917, 16.933], [-14.127, 0.832, 16.944], [-10.776, 0.812, 17.083], [-3.861, 2.959, 18.004], [-2.11, 6.006, 18.01], [-0.392, 2.939, 18.042], [-5.606, 5.981, 18.088], [-15.932, 5.992, 18.192], [-7.316, 2.916, 18.163], [-14.194, 2.925, 18.252], [-10.744, 2.933, 18.351], [-9.038, 5.958, 18.366], [-12.48, 5.954, 18.404], [-2.112, 1.909, 19.371], [-3.81, 4.963, 19.402], [-0.416, 4.95, 19.431], [-5.528, 1.888, 19.468], [-15.996, 1.882, 19.526], [-7.244, 4.916, 19.569], [-14.268, 4.916, 19.645], [-8.984, 1.881, 19.68], [-12.512, 1.881, 19.71], [-10.75, 4.911, 19.764], [-13.725, 3.15, 23.116], [-12.014, 0.084, 23.127], [-17.169, 3.153, 23.025], [-15.443, 0.1, 23.078], [-3.357, 3.131, 22.967], [-1.609, 0.087, 22.983], [-6.842, 3.117, 23.027], [-5.101, 0.064, 22.99], [-10.3, 3.12, 23.117], [-8.569, 0.064, 23.068], [-15.475, 2.128, 24.452], [-13.75, 5.18, 24.484], [-1.626, 2.117, 24.358], [-17.198, 5.184, 24.403], [-5.079, 2.106, 24.358], [-3.35, 5.165, 24.34], [-8.543, 2.103, 24.44], [-6.81, 5.162, 24.392], [-12.017, 2.111, 24.495], [-10.28, 5.165, 24.47], [-12.007, 4.159, 25.851], [-10.258, 1.09, 25.836], [-15.49, 4.16, 25.816], [-13.755, 1.103, 25.849], [-1.641, 4.148, 25.729], [-17.217, 1.099, 25.776], [-5.068, 4.138, 25.726], [-3.352, 1.086, 25.717], [-8.519, 4.141, 25.798], [-6.788, 1.079, 25.762]]}}], "notes_on_the_results": {"notes": ["a negative interface energy may mean that the two crystals gain by reacting, or may come from where a free chemical potential was put in its range. The barrier is that of the arrangements found, and another search could give a different one", "the search could add or remove atoms at the chemical potentials given, as if from a reservoir, and the interface energy includes what that gained; had the two crystals been their only source, with pure elements left over, the same cells would give −0.21 J/m², or less if those elements reacted in turn", "the calculated gap is 0.2 to 0.4 eV narrower than the measured one"]}, "run_times": ["structure search with the learned potential PET-MAD, 3 runs (153 to 200 atoms): 662 to 1,004 s each on 16 vCPUs (AMD EPYC, Intel Xeon).", "r²SCAN relaxation in our DFT code (200 atoms): 682 s on 60 vCPUs (Intel Xeon).", "r²SCAN single point in our DFT code (200 atoms): 532 s on 60 vCPUs (AMD EPYC)."]}